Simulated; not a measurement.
{"formula": "Au2SiTe4", "space_group": "I-42m", "property": "band gap", "method": {"name": "HSE06, without phonons or spin–orbit coupling", "program": "dft", "known_error": "In our tests HSE06 closed several narrow gaps, of up to 0.3 eV, and an optical one of 0.75 eV. A zero can also be false where the real crystal has a lower symmetry."}, "notes": ["The calculation keeps the crystal's symmetry, so it could miss a gap that needs orbitals or charges to order, or atoms to pair."], "structure": {"cell": {"a": 5.834, "c": 12.076}, "sites": [["Au", "4d", 0, 0.5, 0.25], ["Si", "2a", 0, 0, 0], ["Te", "8i", 0.2358, 0.2358, 0.3926]], "relaxed_in": "r²SCAN+rVV10", "starting_structure": "a calculated one from the Alexandria database"}, "values": {"band_gap_eV": 0.0, "band_gap_with_spin_orbit_eV": null}, "ground_state": {"method": "r²SCAN+rVV10", "program": "dft", "energy_above_hull_meV_per_atom": 104, "band_gap_eV": 0.0, "band_gap_with_spin_orbit_eV": 0.0, "magnetic_order": "none"}, "notes_on_the_results": {"notes": ["HSE06 with spin–orbit coupling wasn't run, since so plain a metal would have no gap with it either."]}, "run_times": {"this_property": ["HSE06 single point with band energies (7 atoms, 75 k-points, bands at 9 k-points): 33 s on 16 vCPUs (Intel Xeon)."]}}